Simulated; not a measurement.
{"formula": "Rb6H4S", "space_group": "Cmcm", "property": "effective masses", "method": {"name": "r²SCAN+rVV10 without spin–orbit coupling or phonons, as the bare bands' conductivity masses, averaged over each edge's carriers at 300 K", "program": "The DFT code and BoltzTraP2 26.3.1", "known_error": "We have no test on bands as narrow as its holes', whose masses depend strongly on the functional, and whose real carriers often hop as small polarons, while in our tests the electrons' masses of 12 semiconductors were 8% off HSE06's."}, "notes": ["A carrier's mass is the harmonic mean over directions.", "The distance to the next band is the least at one k-point, among the states within 0.1 eV of the edge.", "Spin–orbit coupling splits a degenerate valence top, and can make the holes' density-of-states mass lighter.", "Values are capped at 50 mₑ. A heavier mass is only rough, and the interpolation's noise can make it far too light.", "Coordinates of k are in the reciprocal axes of the conventional cell.", "The remaining notes are on the crystal's structure and ground state.", "The gap in r²SCAN+rVV10 is typically 20 to 30% too narrow, by our tests."], "structure": {"cell": {"a": 4.424, "b": 13.7, "c": 21.076}, "sites": [["Rb", "4a", 0, 0, 0], ["Rb", "4c", 0, 0.1711, 0.25], ["Rb", "8f", 0, 0.2688, 0.5884], ["Rb", "8f", 0, 0.4496, 0.1612], ["H", "8f", 0, 0.0928, 0.1241], ["H", "8f", 0, 0.3617, 0.0393], ["S", "4c", 0, 0.8369, 0.25]], "relaxed_in": "r²SCAN+rVV10", "starting_structure": "a calculated one from the Alexandria database"}, "values": {"electron_mass_mₑ": 1.5, "electron_masses_by_direction_mₑ": {"along a": 1.2, "along c": 1.2, "along b": 3.3}, "electron_density_of_states_mass_mₑ": 1.9, "effective_density_of_conduction_states_at_300_K_per_cm3": 6.4e+19, "conduction_bottom_at": "Γ", "distance_to_the_next_conduction_band_eV": 0.0, "hole_mass_mₑ": 3.5, "hole_masses_by_direction_mₑ": {"along a": 1.2, "along b": "over 50", "along c": "over 50"}, "hole_density_of_states_mass_mₑ": 8.2, "effective_density_of_valence_states_at_300_K_per_cm3": 5.8e+20, "valence_top_at": "zone-boundary point k = (0, 1, 0)", "distance_to_the_next_valence_band_eV": 0.0}, "ground_state": {"method": "r²SCAN+rVV10", "program": "dft", "energy_above_hull_meV_per_atom": 26, "magnetic_order": "none"}, "notes_on_the_results": {"notes": ["The valence band comes within 0.02 eV of its top at Γ too.", "Holes, whose edge lies at the zone-boundary point k = (0, 1, 0): 1.17 mₑ along a, 700 along b and 5600 along c, with a harmonic mean of 3.50. Their band comes within 0.02 eV of that edge at Γ, where the gap counts as direct. Their density-of-states mass, with all bands and valleys, is 8.16 mₑ. Two bands meet at the edge, to within 5 meV."]}, "run_times": {"this_property": ["r²SCAN+rVV10 single point with band energies, 6 runs (22 atoms, 20 k-points): from 10 s (bands at 28 k-points) to 51 s (bands at 320 k-points) on 16 vCPUs (Intel Xeon), summing to 3.2 min.", "r²SCAN+rVV10 single point with band energies (22 atoms, 20 k-points, bands at 1 k-point): 17 s on 4 vCPUs (Intel Xeon).", "BoltzTraP2, band interpolation and Boltzmann transport (22 atoms, 10 bands, 571 irreducible k-points): 9 s on 4 vCPUs (AMD EPYC).", "Together these used 53 vCPU-minutes."]}}